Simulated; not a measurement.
{"formula": "Tl3SmAc2Se6", "space_group": "C2/m", "property": "band gap", "method": {"name": "HSE06, without phonons or spin–orbit coupling, but for the values that name the coupling", "program": "our DFT code", "known_error": "In our tests on six semiconductors with 4f electrons in the core, HSE06's gap was narrower than the measured one, mostly an edge of absorption, by 0.35 eV on average and by up to 0.6."}, "notes": ["Real 4f levels can lie within the gap, and absorb light below it.", "Coordinates of k are in the reciprocal axes of the conventional cell.", "The remaining notes are on the crystal's structure and ground state.", "Sm is calculated as trivalent, with its 4f electrons held in the core, so their moment and levels are left out. Its PAW file is pslibrary's, regenerated with an added f projector that was set by agreement with VASP.", "Sm's empty 4f level may really lie below the conduction band, and narrow the gap.", "The ground state's values with spin–orbit coupling are our DFT code's without it, plus the changes that VASP finds in r²SCAN, since our DFT code can't add it with our PAW files that hold 4f electrons in the core."], "structure": {"cell": {"a": 7.686, "b": 13.294, "c": 8.024, "beta": 108.57}, "sites": [["Tl", "2a", 0, 0, 0], ["Tl", "4g", 0, 0.3322, 0], ["Sm", "2d", 0, 0.5, 0.5], ["Ac", "4h", 0, 0.1665, 0.5], ["Se", "4i", 0.2554, 0, 0.7203], ["Se", "8j", 0.2311, 0.3411, 0.7163]], "relaxed_in": "r²SCAN+rVV10", "starting_structure": "a calculated one from the Alexandria database"}, "values": {"band_gap_eV": 2.15, "gap_type": "indirect", "valence_top_at": "zone-boundary point k = (0, 0, 0.5)", "conduction_bottom_at": "zone-boundary point k = (0.5, 0.5, −0.5)", "least_direct_gap_eV": 2.35, "least_direct_gap_at": "zone-boundary point k = (0, 0, 0.5)", "band_gap_with_spin_orbit_eV": 2.11, "least_direct_gap_with_spin_orbit_eV": 2.21}, "ground_state": {"method": "r²SCAN+rVV10", "program": "our DFT code", "energy_above_hull_meV_per_atom": 26, "band_gap_eV": 1.84, "band_gap_with_spin_orbit_eV": 1.8, "magnetic_order_without_4f_moments": "none"}, "notes_on_the_results": {"notes": ["The gap with spin–orbit coupling is HSE06's, less the 0.04 eV that the coupling takes from the gap in VASP's r²SCAN on this structure. That is only an estimate. The least direct gap with it is estimated in the same way. The coupling can't be added in our DFT code, since our PAW files with 4f electrons in the core are only scalar-relativistic."]}, "run_times": {"this_property": ["Our DFT code, HSE06 single point with band energies (12 atoms, 3×3×3 k-mesh, bands at 8 k-points): 6.0 min on 32 vCPUs (Intel Xeon)."]}}